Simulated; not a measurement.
{"formula": "AgGa5Al4", "space_group": "C2/m", "property": "plasma frequency and Fermi velocity", "method": {"name": "r²SCAN", "program": "The DFT code and BoltzTraP2 26.3.1", "known_error": "In our tests on 28 metals, its plasma frequencies missed the measured ones by 13% in the median and were mostly too high, most of all in the magnets Fe and FeSn, at 1.7 and 2.6 times the measured."}, "notes": ["BoltzTraP2 interpolated the bands from 13106 irreducible k-points. The sums over the Fermi surface are at 300 K, without spin–orbit coupling. The plasma frequency is Drude's, unscreened. All electrons are taken to have one mean free path λ, which isn't calculated. Correlations that make electrons heavier are left out."], "values": {"plasma_frequency_eV": 7.02, "rms_fermi_velocity_1e5_m_per_s": 10.1, "resistivity_times_mean_free_path_1e-16_ohm_m2": 10.9, "lowest_plasma_frequency_eV": 5.14, "highest_plasma_frequency_eV": 8.26, "resistivity_times_mean_free_path_along_best_axis_1e-16_ohm_m2": 8.45, "resistivity_times_mean_free_path_along_worst_axis_1e-16_ohm_m2": 17.1}, "structure": {"cell": {"a": 13.573, "b": 3.826, "c": 7.948, "beta": 118.2}, "sites": [["Ag", "2a", 0, 0, 0], ["Ga", "2c", 0, 0, 0.5], ["Ga", "4i", 0.3231, 0, 0.8098], ["Ga", "4i", 0.3317, 0, 0.3708], ["Al", "4i", 0.1621, 0, 0.9028], ["Al", "4i", 0.4914, 0, 0.7367]], "relaxed_in": "r²SCAN", "starting_structure": "a calculated one from the Alexandria database"}, "ground_state": {"method": "r²SCAN", "program": "dft", "energy_above_hull_meV_per_atom": 120, "magnetic_order": "none"}, "notes_on_the_results": {"notes": ["The plasma frequency is 8.26 eV along b, 7.29 at 25° from the normal to the ab plane and 5.14 at 3° from [10−1], with a root mean square of 7.02. On their own k-mesh, these sums have 0.34 states per eV and atom at the Fermi level.", "The resistivity times λ is 8.45 × 10⁻¹⁶ Ω m² along b, 10.3 at 25° from the normal to the ab plane and 17.1 at 3° from [10−1], with a harmonic mean of 10.9.", "The remaining notes are on the crystal's structure and ground state.", "The crystal's relaxation began in space group P-1 with 10 atoms in the primitive cell, and ended within 0.03 Å of the higher symmetry of space group C2/m."]}, "run_times": {"this_property": ["r²SCAN single point with band energies, 17 runs (10 atoms, 288 k-points): from 7 s (bands at 211 k-points) to 38 s (bands at 1,508 k-points) on 16 vCPUs, summing to 6.5 min.", "BoltzTraP2, band interpolation and Boltzmann transport, 3 runs (10 atoms, 8 bands): from 16 s (211 irreducible k-points) to 23 s (1,562 irreducible k-points) on 4 vCPUs (AMD EPYC), summing to 56 s.", "BoltzTraP2, band interpolation and Boltzmann transport, 2 runs (10 atoms, 8 bands): 57 s (4,523 irreducible k-points) and 7.8 min (13,106 irreducible k-points) on 32 vCPUs (Intel Xeon).", "Together these used 6.4 vCPU-hours."]}}